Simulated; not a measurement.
{"formula": "ZnC4O4·2H2O", "space_group": "C2/c", "property": "dielectric response", "method": {"name": "r²SCAN perturbation theory, at 0 K", "program": "dft"}, "notes": ["Harmonic stretches of bonds to H lie several per cent above the real ones.", "Any group that turns in the real crystal, and would add to the static permittivity, is held here in one orientation.", "The indices and the reflectance, at normal incidence, hold well below the gap and above the vibrations, and the polarisability is by Clausius and Mossotti's relation. A single permittivity is a mean over directions, and the single index and the reflectance follow from the mean electronic permittivity. The principal indices are listed lowest first, and the birefringence is their spread.", "Tensors have x along a and y in the plane of a and b, and a Born tensor is that of the atom at its site's listed position, with a row for each direction of the field. An element's sites are numbered in the structure's order.", "The listed frequencies are harmonic, at Γ and transverse, with each degenerate set given once. Stability away from Γ wasn't calculated.", "The remaining notes are on the crystal's structure and ground state.", "The gap in r²SCAN is typically 20 to 30% too narrow, by our tests."], "structure": {"cell": {"a": 13.133, "b": 7.17, "c": 7.753, "beta": 123.65}, "sites": [["Zn", "4c", 0.25, 0.25, 0], ["H", "8f", 0.0268, 0.1862, 0.941], ["H", "8f", 0.1388, 0.0782, 0.1329], ["C", "8f", 0.0417, 0.3716, 0.3401], ["C", "8f", 0.1397, 0.3817, 0.5564], ["O", "8f", 0.1068, 0.1293, 0.9952], ["O", "8f", 0.1257, 0.2876, 0.6797], ["O", "8f", 0.2301, 0.4824, 0.6057]], "relaxed_in": "r²SCAN", "starting_structure": "a measured one from the Crystallography Open Database"}, "values": {"static_permittivity": 5.63, "electronic_permittivity": 2.76, "ionic_permittivity": 2.88, "refractive_index": 1.66, "principal_refractive_indices": [1.531, 1.569, 1.86], "birefringence": 0.329, "reflectance_below_the_gap": 0.062, "electronic_polarisability_Å3_per_formula_unit": 13.4, "static_permittivity_tensor": [[5.16, 0, 0.65], [0, 5.24, 0], [0.65, 0, 6.49]], "electronic_permittivity_tensor": [[2.52, 0, 0.22], [0, 2.34, 0], [0.22, 0, 3.41]], "born_charges_e": [{"site": "Zn", "mean": 2.53, "tensor": [[2.32, -0.49, -0.3], [-0.24, 2.43, -0.21], [0.04, -0.5, 2.84]]}, {"site": "H1", "mean": 0.61, "tensor": [[0.87, -0.32, 0.33], [-0.26, 0.53, -0.13], [0.11, -0.04, 0.42]]}, {"site": "H2", "mean": 0.62, "tensor": [[0.36, -0.09, 0.31], [-0.02, 0.51, -0.15], [0.26, -0.15, 0.99]]}, {"site": "C1", "mean": -0.32, "tensor": [[-0.13, -0.03, -0.14], [-0.04, -0.04, 0.01], [-0.12, 0.01, -0.78]]}, {"site": "C2", "mean": 2.02, "tensor": [[1.92, 1.04, 0.15], [1.22, 1.37, -0.18], [0, -0.36, 2.77]]}, {"site": "O1", "mean": -1.13, "tensor": [[-1.24, 0.15, -0.35], [0.04, -0.99, 0.19], [-0.18, 0.2, -1.16]]}, {"site": "O2", "mean": -1.58, "tensor": [[-1.38, -0.49, 0.3], [-0.61, -1.15, 0.59], [0.36, 0.62, -2.19]]}, {"site": "O3", "mean": -1.49, "tensor": [[-1.56, -0.82, -0.44], [-0.82, -1.43, -0.13], [-0.44, -0.1, -1.47]]}], "infrared_active_frequencies_cm-1": [80, 93, 101, 127, 130, 141, 142, 156, 161, 174, 210, 222, 226, 226, 242, 251, 299, 309, 380, 381, 447, 551, 588, 606, 628, 643, 666, 692, 768, 769, 825, 844, 889, 1058, 1379, 1408, 1572, 1572, 1613, 1629, 2282, 3446, 3446, 3528, 3543], "permittivity_that_each_adds": [0.01, 0.05, 0.0, 0.31, 0.28, 0.12, 0.25, 0.0, 0.05, 0.22, 0.08, 0.11, 0.02, 0.23, 0.04, 0.2, 0.01, 0.0, 0.01, 0.03, 0.0, 0.05, 0.22, 0.13, 0.0, 0.04, 0.01, 0.07, 0.01, 0.01, 0.0, 0.04, 0.0, 0.0, 0.11, 0.0, 0.07, 0.03, 0.01, 0.01, 0.0, 0.01, 0.0, 0.02, 0.0], "other_optical_frequencies_cm-1": [66, 70, 108, 118, 167, 169, 180, 193, 201, 210, 214, 219, 232, 263, 287, 344, 359, 432, 561, 615, 632, 637, 678, 711, 739, 765, 778, 781, 797, 881, 1057, 1369, 1399, 1554, 1588, 1631, 1636, 2282, 3441, 3453, 3526, 3534], "highest_polar_longitudinal_frequency_cm-1": 3564}, "ground_state": {"method": "r²SCAN", "program": "dft", "energy_above_hull_meV_per_atom": 222, "magnetic_order": "none"}, "notes_on_the_results": {"notes": ["Of the 2.88 that the ions add to the mean permittivity, 0.31 comes from the vibration at 127 cm⁻¹ (kinetic energy 78% Zn and 17% O), 0.28 from that at 130 cm⁻¹ (43% O, 29% Zn and 27% C) and 0.25 from that at 142 cm⁻¹ (58% O and 33% Zn). The polar vibrations' mean frequency, weighted by what each adds and taken over inverse squares, is 190 cm⁻¹. That leaves out those under 127 cm⁻¹, which together add only 0.06.", "The lowest optical vibration's kinetic energy is 85% O and 11% C, and the highest one's 93% H.", "The structure's symmetry forbids piezoelectricity."], "on_the_method": {"known_error": "In our tests against measurements, in r²SCAN, electronic permittivities of main-group and closed-shell compounds were typically 4% too high (65 crystals), and static ones under 20 were 4% off (85, mostly measured at room temperature), but no tested crystal was molecular or hydrogen-bonded."}}, "run_times": {"this_property": ["r²SCAN DFPT Γ-point phonons, permittivity and Born charges with their ground state (30 atoms, 36 k-points, further k-points of its own for the field's response): 70 s on 16 vCPUs (Intel Xeon)."]}}